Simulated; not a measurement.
{"formula": "PbGe3S4", "space_group": "Pm", "property": "band gap", "method": {"name": "HSE06, without phonons or spin–orbit coupling, but for the values that name the coupling", "program": "dft", "known_error": "In our tests on 56 compounds of Tl, Pb or Bi, HSE06 without spin–orbit coupling missed the measured gap by 0.5 eV on average, and was usually too wide."}, "notes": ["HSE06's band edges were sought on its k-mesh, at points where the ground state's bands lie at or near their edges, and where its own levels pointed to a narrower gap. So a place that symmetry doesn't fix is usually taken from those bands, and is only rough.", "The change that spin–orbit coupling makes to the gap is from HSE06 made self-consistent with it.", "In our tests on 16 gaps under 4 eV, HSE06 with the coupling was 0.2 eV narrower than measured on average, and it can be 1 eV narrower in an ionic crystal.", "Coordinates of k are in the reciprocal axes of the conventional cell."], "structure": {"cell": {"a": 4.401, "b": 3.731, "c": 10.764, "beta": 90.17}, "sites": [["Pb", "1a", 0, 0, 0], ["Ge", "1a", 0.2403, 0, 0.5006], ["Ge", "1b", 0.5288, 0.5, 0.7297], ["Ge", "1b", 0.749, 0.5, 0.2502], ["S", "1a", 0.3978, 0, 0.2727], ["S", "1a", 0.8875, 0, 0.7442], ["S", "1b", 0.4408, 0.5, 0.9492], ["S", "1b", 0.8881, 0.5, 0.4629]], "relaxed_in": "r²SCAN+rVV10", "starting_structure": "a calculated one, made by putting other elements into a structure from the Materials Project or the Crystallography Open Database and relaxing it with the learned potential PET-OMat"}, "values": {"band_gap_eV": 1.34, "gap_type": "indirect", "valence_top_at": "zone-boundary point k = (0.5, 0, 0)", "conduction_bottom_at": "zone-boundary point k = (0, 0.5, 0)", "least_direct_gap_eV": 1.82, "least_direct_gap_at": "near k = (0.46, 0, 0.17)", "band_gap_with_spin_orbit_eV": 1.05, "least_direct_gap_with_spin_orbit_eV": 1.75}, "ground_state": {"method": "r²SCAN+rVV10", "program": "dft", "energy_above_hull_meV_per_atom": 55, "band_gap_eV": 1.1, "band_gap_with_spin_orbit_eV": 0.81, "magnetic_order": "none"}, "run_times": {"this_property": ["HSE06 single point with band energies, 2 runs (8 atoms): 7 s (30 k-points, bands at 5 k-points) and 17 s (96 k-points, bands at 4 k-points) on 16 vCPUs (AMD EPYC).", "HSE06+SOC single point with band energies (8 atoms, 30 k-points, bands at 5 k-points): 64 s on 16 vCPUs (AMD EPYC).", "Together these used 23 vCPU-minutes."]}}